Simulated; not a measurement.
{"formula": "MgTiZn", "space_group": "P4/nmm", "property": "relaxed structure and formation energy", "method": {"name": "r²SCAN", "program": "dft", "known_error": "On alloys and other crystals with few anions or none in our tests, it missed measured formation enthalpies by 0.05 eV per atom and volumes by 1.5% on average. Its competing phases and elements may have used any of our builds. Put on one zero, their energies agreed within 0.13 meV per atom in nine of ten, but about one magnetic run in fifty ended in another state."}, "notes": ["A learned potential took the relaxation's first steps, and DFT finished it. No distortion of lower symmetry was looked for, except any that an order of spins or orbitals brings, so the crystal may be unstable against one.", "The hull is built from a list of measured and predicted phases of these elements, in the same method. Most of those were relaxed by a learned potential and then loosely by DFT, which in a few left the potential's cell as it was.", "In our tests the cohesive energies of 22 transition metals missed by 0.4 eV per atom on average, and a compound carries its elements' errors in proportion.", "The states at the Fermi level are averaged over about 0.1 eV.", "The formation energy is relative to hcp Mg, ω-Ti (lower in r²SCAN than its usual form) and hcp Zn.", "Our list of phases has no other structure of this formula, so none was compared."], "caution": "Some of these results are doubtful; see the notes after them.", "values": {"formation_energy_eV_per_atom": -0.114, "energy_above_hull_meV_per_atom": 61, "cohesive_energy_eV_per_atom": 2.74, "band_gap_eV": 0.0, "states_at_fermi_level_per_eV_per_atom": 0.64, "unenhanced_sommerfeld_coefficient_mJ_per_K2_per_mol_of_atoms": 1.51, "density_g_per_cm3": 4.3, "volume_Å3_per_atom": 17.71, "magnetic_order": "antiferromagnetic", "kind_of_order_is_decided_in_this_method": true, "net_moment_μB_per_formula_unit": 0.0, "dimensions_of_bonding": 3, "is_polar": false, "nearest_neighbours_Å": {"Ti–Zn": 2.72, "Mg–Zn": 2.85}, "neighbours": {"Mg": "4 Zn at 2.85 Å, 8 Mg (4 at 3.20 and 4 at 3.22 Å) and 1 Ti at 3.21 Å", "Ti": "5 Zn (4 at 2.72 and 1 at 3.08 Å), 8 Ti (4 at 2.78 and 4 at 3.22 Å) and 1 Mg at 3.21 Å", "Zn": "5 Ti (4 at 2.72 and 1 at 3.08 Å), 4 Mg at 2.85 Å and 4 Zn at 3.22 Å"}, "lowest_mixture_of_other_formulas": [{"formula": "TiZn", "space_group": "P4/mmm", "share_of_atoms": 0.667, "formation_energy_eV_per_atom": -0.263, "structure_is_by_analogy": true}, {"formula": "Mg", "share_of_atoms": 0.333}], "energy_above_that_mixture_meV_per_atom": 61}, "structure": {"origin_choice": 2, "cell": {"a": 3.219, "c": 10.25}, "sites": [["Mg", "2c", 0.25, 0.25, 0.1095], ["Ti", "2c", 0.25, 0.25, 0.4225], ["Zn", "2c", 0.25, 0.25, 0.7229]], "relaxed_in": "r²SCAN", "before_relaxation": {"source": "a calculated one from the Alexandria database", "space_group": "P4/nmm", "origin_choice": 2, "cell": {"a": 3.206, "c": 10.401}, "sites": [["Mg", "2c", 0.25, 0.25, 0.1076], ["Ti", "2c", 0.25, 0.25, 0.4202], ["Zn", "2c", 0.25, 0.25, 0.7257]]}}, "notes_on_the_results": {"notes": ["Only some starts reach its moments, and DFT often gives such a metal moments that the real one lacks, so this one's may not be real.", "In its magnetic order, a distortion strains the crystal by up to 0.7%, which is averaged out in the structure that is given."]}, "run_times": {"relaxation_and_ground_state": ["The learned potential PET-MAD, first guess at the structure, which DFT may not use (6 atoms): 10 s on 4 vCPUs (Intel Xeon).", "r²SCAN single point, 12 runs: from 6 s to 27 s (both of those: 6 atoms, 288 k-points, spin-polarised, light settings) on 4 vCPUs (Intel Xeon), summing to 2.8 min.", "r²SCAN single point, 2 runs (12 atoms, spin-polarised): 12 s (144 k-points, light settings) and 20 s (432 k-points) on 16 vCPUs (Intel Xeon).", "r²SCAN relaxation (6 atoms, 384 k-points, 6 steps): 23 s on 4 vCPUs (Intel Xeon).", "r²SCAN relaxation, 3 runs (spin-polarised): from 7 s (6 atoms, 384 k-points, 6 steps) to 37 s (12 atoms, 196 k-points, 11 steps) on 16 vCPUs, summing to 55 s.", "r²SCAN single point with band energies (12 atoms, 432 k-points, bands at 207 k-points, spin-polarised): 13 s on 16 vCPUs (AMD EPYC).", "Together these used 40 vCPU-minutes."]}}